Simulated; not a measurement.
{"formula": "Sr2MgAg16", "space_group": "R3m", "property": "Bader charges", "method": {"name": "r²SCAN, with Bader's analysis of the density", "program": "our DFT code", "known_error": "In our tests on over 100 crystals, our DFT code's and VASP's mean charges of an element differed by 0.01 e in the median, and by about 0.3 e at most, in perchlorates, where our DFT code's match a calculation with all the electrons."}, "notes": ["Sites are numbered by element in the order of the structure's list, and are given only where an element's atoms differ by 0.05 e or more.", "A Bader charge is not an oxidation state: in a salt it's usually smaller, and in an alloy it also counts how the atoms share the space.", "Our own script averages the atoms' charges, and gives any maximum of the density on a bond between two like atoms of a non-metal or metalloid to those atoms.", "Electrons between the atoms, as in an electride, count as an atom's unless the density has a maximum there."], "structure": {"cell": {"a": 9.653, "c": 14.216}, "sites": [["Sr", "3a", 0, 0, 0], ["Sr", "3a", 0, 0, 0.3123], ["Mg", "3a", 0, 0, 0.5678], ["Ag", "3a", 0, 0, 0.7599], ["Ag", "9b", 0.1655, 0.8345, 0.4932], ["Ag", "9b", 0.1667, 0.8333, 0.1461], ["Ag", "9b", 0.1664, 0.8336, 0.8399], ["Ag", "18c", 0.0353, 0.3687, 0.3269]], "relaxed_in": "r²SCAN", "starting_structure": "a calculated one from the Alexandria database"}, "values": {"mean_charges_e": {"Sr": 1.43, "Mg": 1.48, "Ag": -0.27}, "charges_of_unlike_sites_e": {"Ag1": -0.28, "Ag2": -0.29, "Ag3": -0.34, "Ag4": -0.23, "Ag5": -0.25}, "mean_basin_volumes_Å3": {"Sr": 20.0, "Mg": 7.7, "Ag": 20.9}}, "ground_state": {"method": "r²SCAN", "program": "our DFT code", "energy_above_hull_meV_per_atom": 16, "magnetic_order": "none"}, "run_times": {"this_property": ["Our DFT code, r²SCAN single point with Bader charges (19 atoms, 256 k-points): 59 s on 16 vCPUs (Intel Xeon)."]}}